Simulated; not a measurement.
{"formula": "BaLaCuTe2S", "space_group": "Cmcm", "property": "Bader charges", "method": {"name": "r²SCAN+rVV10, with Bader's analysis of the density", "program": "our DFT code", "known_error": "In our tests on over 100 crystals, our DFT code's and VASP's mean charges of an element differed by 0.01 e in the median, and by about 0.3 e at most, in perchlorates, where our DFT code's match a calculation with all the electrons."}, "notes": ["A Bader charge is not an oxidation state: in a salt it's usually smaller, and in an alloy it also counts how the atoms share the space.", "Our own script averages the atoms' charges, and gives any maximum of the density on a bond between two like atoms of a non-metal or metalloid to those atoms.", "The values leave out spin–orbit coupling.", "The remaining notes are on the crystal's structure and ground state.", "r²SCAN+rVV10 puts Cu's and Ag's filled d levels too high, so such a compound's gap is typically 0.6 to 1.1 eV too narrow, and can close.", "With spin–orbit coupling a gap in r²SCAN+rVV10 is usually too narrow, so it needn't be nearer the real one than the gap without."], "values": {"mean_charges_e": {"Ba": 1.43, "La": 1.75, "Cu": 0.26, "Te": -1.09, "S": -1.25}, "mean_basin_volumes_Å3": {"Ba": 27.6, "La": 21.7, "Cu": 16.2, "Te": 41.5, "S": 28.5}}, "structure": {"cell": {"a": 4.382, "b": 14.683, "c": 10.999}, "sites": [["Ba", "4c", 0, 0.2811, 0.25], ["La", "4a", 0, 0, 0], ["Cu", "4c", 0, 0.5289, 0.25], ["Te", "8f", 0, 0.3527, 0.5702], ["S", "4c", 0, 0.9428, 0.25]], "relaxed_in": "r²SCAN+rVV10", "starting_structure": "a calculated one from the Open Quantum Materials Database"}, "ground_state": {"method": "r²SCAN+rVV10", "program": "our DFT code", "energy_above_hull_meV_per_atom": 43, "magnetic_order": "none"}, "run_times": {"this_property": ["Our DFT code, r²SCAN+rVV10 single point with Bader charges (12 atoms, 120 k-points): 29 s on 4 vCPUs (AMD EPYC)."]}}